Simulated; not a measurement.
{"property": "adsorption energy", "adsorbate": "SiMe4", "adsorbate_name": "tetramethylsilane", "adsorbate_formula": "C4H12Si", "surface": "a free monolayer of MoS₂", "series": ["Adsorption of trimethylsilyl compounds, Me3SiX, on a free monolayer of MoS₂, changing the group X", "Adsorption of the methylchlorosilanes on a free monolayer of MoS₂, changing the number of Cl", "Adsorption of the methylsilanes on a free monolayer of MoS₂, changing the number of methyl groups", "Adsorption of the compounds SiX4 on a free monolayer of MoS₂, changing the ligands", "Adsorption of SiMe4 on layered materials, changing the material"], "definition": "The energy of the slab with one adsorbate, less those of the relaxed clean slab and the free adsorbate, so that a negative one means binding. It has no zero-point, thermal or spin–orbit term.", "method": "Plane-wave PAW DFT, with a dipole correction and Gaussian smearing of 0.01 eV, extrapolated to none. r²SCAN+rVV10 relaxed the slabs at a cutoff of 570 eV with a shifted 2×2 mesh. rev-vdW-DF2, RPBE-D3, HSE06-D3 and ωB97M-V are self-consistent single points on those structures, at 510 eV (570 for ωB97M-V). D3 is the dftd3 library's, with zero damping for RPBE and Becke–Johnson damping for HSE06. The free adsorbate is in a box, at Γ, relaxed from a conformer that the learned potential OrbMol chose. The DFT code's cutoffs are the middle of a smooth edge, and its single points have its search for lower electronic states. The slab's runs have no spin, and that with the adsorbate was tested for a magnetic state.", "slab": "The sheet has the bulk crystal's lattice, and one atom is held so that it can't drift. Its cell has 32 S and 16 Mo, and one adsorbate on one side, which is 0.72 per nm².", "search": "The learned potential PET-MAD with D3 and another learned potential proposed poses from 240 starts and 48 further moves. DFT took a few steps in 9 trials, and went on to relax 4. The search was for the whole molecule, and didn't look for its reactions, whose products may lie much lower. Starts were put in contact, so a barrier may lie between the gas and a structure here.", "known_errors": "Against 9 measured energies of hydrocarbons, N₂ and CO on graphite or graphene, r²SCAN+rVV10 passed our check. It missed them by 0.01 eV on average (3% of their mean), and changes between like cases by 0.02 eV (7%). The other methods' errors in the energies were 6% in rev-vdW-DF2 and 6% in RPBE-D3. None of those adsorbates had Si, so this case counts as unchecked. In 76 adsorptions of molecules on silicon and, less often, its oxide and nitride, mostly weak ones, the mean differences from our values corrected to CCSD(T) were 8% (0.05 eV) for r²SCAN+rVV10, 10% for rev-vdW-DF2, 12% for ωB97M-V, 15% for RPBE-D3 and 17% for HSE06-D3. In 70 random cases, two searches that were at least as thorough as this one differed by over 0.05 eV in five (by up to 1.2 eV, or about 50%), and in a sixth only one of them found a minimum with the molecule whole. So a lower structure is missed in a few per cent or more. In 25 cases, 1.3 to 2 times the area moved the energy by 0.02 eV on average (1%), and 0.19 at most. In 27 cases on nine crystalline faces, a slab half as thick again moved it by 0.01 eV on average (1%) and 0.08 at most, but on rutile TiO₂(110) the thickness moved it by up to 0.3 eV (12%).", "adsorption_energy_eV": {"r²SCAN+rVV10": -0.34, "rev-vdW-DF2": -0.34, "RPBE-D3": -0.42, "HSE06-D3": -0.53, "ωB97M-V": -0.43}, "agreement": "The 5 functionals agree on the sign. They span 0.19 eV, or 56% of r²SCAN+rVV10's value.", "in_r²SCAN+rVV10": {"geometry": {"about": "A bond here is a distance within 0.4 Å of the sum of two covalent radii, or 0.3 Å with H.", "binding": "No atom of it is within bonding distance of the surface, and it has no ordinary hydrogen bond.", "pair_that_comes_nearest_to_a_bond_ang": {"adsorbate H to surface S": 2.99}, "height_of_its_lowest_C_over_the_outermost_S_ang": 3.47, "largest_move_in_the_slab_but_for_H_ang": {"S": 0.0}, "shortest_distance_to_its_periodic_images_ang": 7.8}, "parts_of_the_energy_eV": {"straining_the_slab": 0.0, "straining_the_adsorbate": 0.0, "joining_the_two_in_those_shapes": -0.34}, "rVV10's_term_within_the_whole_eV": -0.28, "bader_charges_e": {"net_on_the_adsorbate's_atoms": 0.0}, "dipole_of_the_free_adsorbate_debye": 0.0, "shift_of_the_vacuum_level_on_adsorption_eV": -0.05, "structure": {"about": "In Å, from the slab's nearest atom, with z along the outward normal.", "cell_ang": [[12.693, 0.0, 0.0], [-6.346, 10.992, 0.0], [0.0, 0.0, 24.0]], "adsorbate": ["Si 1.55 -0.93 4.12", "C 1.57 0.84 3.50", "H 1.59 0.87 2.41", "H 2.46 1.37 3.86", "H 0.69 1.39 3.83", "C 3.08 -1.83 3.51", "H 3.99 -1.35 3.88", "H 3.09 -2.87 3.84", "H 3.12 -1.82 2.42", "C 1.52 -0.94 5.99", "H 2.40 -0.44 6.41", "H 1.51 -1.96 6.39", "H 0.64 -0.42 6.38", "C 0.02 -1.80 3.47", "H 0.01 -1.81 2.38", "H -0.90 -1.29 3.80", "H -0.03 -2.83 3.82"], "nearest_atoms_of_the_slab": ["S 0.00 0.00 0.00", "S 1.59 -2.75 0.00", "S 3.18 0.00 0.00", "S -1.59 -2.75 0.00", "S 1.59 2.75 0.00", "S 4.76 -2.75 0.00", "Mo 0.00 -1.83 -1.55", "Mo 1.59 0.92 -1.55", "Mo 3.18 -1.83 -1.55", "S -3.17 0.00 0.00"]}}, "orbital_levels_from_the_vacuum_eV": {"about": "A thin slab's edges differ from a thick crystal's, and may be those of either face. An empty level within 1.2 eV of the vacuum is left out.", "r²SCAN+rVV10": {"clean_slab_over_the_whole_zone": {"highest_filled": -6.16, "lowest_empty": -4.4}, "free_adsorbate": {"highest_filled": -7.26}, "clean_slab_on_the_mesh": {"highest_filled": -6.19, "lowest_empty": -4.34}, "with_the_adsorbate_on_the_mesh": {"highest_filled": -6.13, "lowest_empty": -4.29, "shares_of_those_on_the_adsorbate": [0.01, 0.0]}}, "HSE06": {"clean_slab_over_the_whole_zone": {"highest_filled": -6.38, "lowest_empty": -4.23}, "free_adsorbate": {"highest_filled": -7.92}, "clean_slab_on_the_mesh": {"highest_filled": -6.44, "lowest_empty": -4.16}, "with_the_adsorbate_on_the_mesh": {"highest_filled": -6.41, "lowest_empty": -4.13, "shares_of_those_on_the_adsorbate": [0.0, 0.0]}}}, "runs_below": "They are those on the slab with its adsorbate, and any that ran out of memory. The references' had like inputs, and are left out with their warnings. The first steps were stopped after six on purpose, which the DFT code can call a failure.", "run_times": ["relaxations with a learned potential, and not DFT (65 atoms): 11 s on one shared H100.", "search for poses with the learned potential PET-MAD-S 1.6.0 and D3 (65 atoms): 754 s on 16 vCPUs (AMD EPYC).", "r²SCAN+rVV10 first steps from several poses in the DFT code, 3 runs (65 atoms): 153 to 569 s each on 8 vCPUs (AMD EPYC).", "r²SCAN+rVV10 relaxation, 3 runs (65 atoms): 60 to 74 s each on 8 vCPUs (AMD EPYC).", "r²SCAN+rVV10 single point, 2 runs (65 atoms): 690 to 825 s each on 8 vCPUs (AMD EPYC).", "rev-vdW-DF2 and RPBE single points (65 atoms): 82 s on 8 vCPUs (AMD EPYC).", "HSE06 single point (65 atoms): 17 s on one H200.", "ωB97M-V single point (65 atoms): 48 s on one H100."]}